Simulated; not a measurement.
{"formula": "BAsO3", "space_group": "P-1", "property": "Bader charges", "method": {"name": "r²SCAN+rVV10, with Bader's analysis of the density", "program": "our DFT code", "known_error": "In our tests on over 100 crystals, our DFT code's and VASP's mean charges of an element differed by 0.01 e in the median, and by about 0.3 e at most, in perchlorates, where our DFT code's match a calculation with all the electrons."}, "notes": ["A Bader charge is not an oxidation state: in a salt it's usually smaller, and in an alloy it also counts how the atoms share the space.", "Our own script averages the atoms' charges, and gives any maximum of the density on a bond between two like atoms of a non-metal or metalloid to those atoms.", "The remaining notes are on the crystal's structure and ground state.", "The gap in r²SCAN+rVV10 is typically 20 to 30% too narrow, by our tests."], "structure": {"cell": {"a": 4.592, "b": 4.781, "c": 5.868, "alpha": 82.52, "beta": 75.18, "gamma": 87.81}, "sites": [["B", "2i", 0.2062, 0.0171, 0.2176], ["As", "2i", 0.2925, 0.3212, 0.7677], ["O", "2i", 0.0134, 0.7991, 0.3297], ["O", "2i", 0.1164, 0.2457, 0.0822], ["O", "2i", 0.497, 0.0069, 0.2392]], "relaxed_in": "r²SCAN+rVV10", "starting_structure": "a calculated one from the Alexandria database"}, "values": {"mean_charges_e": {"B": 2.43, "As": 1.88, "O": -1.44}, "mean_basin_volumes_Å3": {"B": 1.5, "As": 16.3, "O": 14.7}}, "ground_state": {"method": "r²SCAN+rVV10", "program": "our DFT code", "energy_above_hull_meV_per_atom": 59, "magnetic_order": "none"}, "notes_on_the_results": {"notes": ["The remaining notes are on the crystal's structure and ground state.", "Another structure of this formula, one from OQMD in space group P2_1/c, whose strongest bonds, judged by their lengths, form layers, lies 15 meV per atom below the crystal."]}, "run_times": {"this_property": ["Our DFT code, r²SCAN+rVV10 single point with Bader charges (10 atoms, 320 k-points): 11 s on 16 vCPUs (AMD EPYC)."]}}